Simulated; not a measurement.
{"formula": "Y3Cu4Si4", "space_group": "Immm", "property": "surface energy and work function", "of": {"face": "(0 0 1)", "terminations": ["half a plane of Y, with 2 Cu at 0.52 Å beneath it as cut", "half a plane of Y, with YSi2 at 1.78 Å beneath it as cut"]}, "method": {"name": "r²SCAN on a slab", "program": "dft", "known_error": "In our r²SCAN tests, work functions were 0.2 eV too low on average and up to 0.7 (37 faces of 16 crystals), and five elements' mean surface energies within 21% of measurement; compounds' are untested."}, "notes": ["The surface stress is rough: in our test on one face of a metal, it went from 0.8 to 1.9 N/m with the mesh and the thickness.", "The cut leaves half of one plane on each side, and a face that ends in a whole plane can have very different values.", "The cut breaks 26.0 Y–Cu (2.94 to 3.33 Å), 14.8 Y–Si (2.94 to 2.98 Å), 7.4 Cu–Si (2.45 Å) and 1.9 Y–Y (3.56 Å) bonds per nm², for the two new faces together.", "The slab's two sides differ, so its energy and stress are their means, and any pair of numbers is in the order of the terminations.", "The slab is bare and stoichiometric. A learned potential (PET-OMat) chose its cut and starting positions, from which r²SCAN relaxed it, with its middle held. A reconstruction may have been missed, and no other thickness was tried."], "structure": {"cell": {"a": 4.129, "b": 6.526, "c": 13.664}, "sites": [["Y", "2a", 0, 0, 0], ["Y", "4j", 0.5, 0, 0.3696], ["Cu", "8l", 0, 0.3107, 0.3315], ["Si", "4h", 0, 0.1842, 0.5], ["Si", "4i", 0, 0, 0.2162]], "relaxed_in": "r²SCAN", "starting_structure": "a calculated one from the Materials Project", "slab": {"atoms": 44, "thickness_A": 13.7, "surface_cell": {"a": 7.72, "b": 7.72, "gamma": 64.6}}}, "values": {"mean_surface_energy_J_per_m2": 1.62, "work_function_eV": [3.25, 2.41], "mean_tensile_surface_stress_averaged_over_directions_N_per_m": 1.0, "outer_atoms_move_out_from_slab_middle_A": [{"Y": -0.13}, {"Y": -0.19}]}, "ground_state": {"method": "r²SCAN", "program": "dft", "energy_above_hull_meV_per_atom": 13, "magnetic_order": "none"}, "notes_on_the_results": {"notes": ["Another cut of this face gives 1.67 J/m², as the mean of its two sides."]}, "run_times": {"this_property": ["The learned potential PET-OMat, first guess at the structure, which DFT may not use (11 atoms): 11 s on 4 vCPUs (AMD EPYC).", "The learned potential PET-OMat, screening and relaxations of candidate slabs, 3 runs (at most 112 atoms): from 46 s (1 face) to 4.7 min (13 faces) on 16 vCPUs, summing to 6.5 min.", "r²SCAN relaxation in a fixed cell, 4 runs (cell with vacuum, 5 steps): from 34 s (22 atoms, 54 k-points) to 71 s (55 atoms, 20 k-points) on 16 vCPUs (AMD EPYC), summing to 3.8 min.", "r²SCAN single point, 8 runs: from 34 s (11 atoms, 1,092 k-points) to 75 s (55 atoms, 42 k-points, cell with vacuum) on 16 vCPUs (AMD EPYC), summing to 7.2 min.", "Together these used 4.7 vCPU-hours.", "These runs were for 4 cuts of its faces together."]}}